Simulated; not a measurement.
{"formula": "TiAl3", "space_group": "I4/mmm", "property": "relaxed structure and ground state", "method": {"name": "r²SCAN", "program": "dft", "in_general": "The crystal is relaxed with density functional theory in a plane-wave PAW code, using r²SCAN, a meta-GGA functional, with spin. DFT starts from a learned potential's guess (PET-MAD or PET-OMat) where that lies near the starting structure, and from the starting structure too where the guess goes far. A few collinear magnetic orders are tried wherever a moment survives, and the relaxation keeps the starting symmetry unless such an order lowers it. All this is at 0 K, for perfectly ordered crystals, without zero-point energy, spin–orbit coupling, a Hubbard U or long-range dispersion forces."}, "values": {"volume_Å3_per_atom": 15.65, "density_g_per_cm3": 3.42, "formation_energy_eV_per_atom": -0.431, "cohesive_energy_eV_per_atom": 4.3, "band_gap_eV": 0.0, "magnetic_order": "none"}, "structure": {"cell": {"a": 3.824, "c": 8.562}, "sites": [["Ti", "2a", 0, 0, 0], ["Al", "2b", 0, 0, 0.5], ["Al", "4d", 0, 0.5, 0.25]], "relaxed_in": "r²SCAN", "starting_structure": "a calculated one from the Materials Project", "before_relaxation": {"space_group": "I4/mmm", "cell": {"a": 3.822, "c": 8.561}, "sites": [["Ti", "2a", 0, 0, 0], ["Al", "2b", 0, 0, 0.5], ["Al", "4d", 0, 0.5, 0.25]]}}, "notes_on_the_results": {"notes": ["Relaxed TiAl₃: space group I4/mmm, 4 atoms in the primitive cell, 15.65 Å³ per atom, 3.42 g/cm³", "Neighbours: Ti has 12 Al (4 at 2.70 and 8 at 2.87 Å) [cuboctahedron]. Al1 has 4 Ti at 2.70 Å and 8 Al at 2.87 Å [cuboctahedron]. Al2 has 8 Al (4 at 2.70 and 4 at 2.87 Å) and 4 Ti at 2.87 Å [cuboctahedron]. The shortest Ti–Ti distance is 3.82 Å.", "Formation energy: −0.431 eV per atom, from ω-Ti (space group P6/mmm, lower in r²SCAN than its usual form) and fcc Al (space group Fm-3m).", "Cohesive energy: 4.30 eV per atom, from free atoms. The elements' own are Ti 4.68, Al 3.59. The calculated values leave out spin–orbit coupling, which lowers the cohesive energy of this crystal by 0.01 eV per atom, to 4.29. That estimate has only the changes in the elements' own cohesive energies.", "Magnetism: no moments. No lower state came from starting with parallel or opposed spins.", "Band gap (r²SCAN): none, so it is a metal. The density of states at the Fermi level, averaged over about 0.1 eV, is 0.39 per eV per atom."]}, "run_times": {"this_calculation": ["r²SCAN single point, 7 runs: from 3 s (4 atoms, 147 k-points, spin-polarised) to 10 s (8 atoms, 256 k-points, spin-polarised, light settings) on 4 vCPUs, summing to 37 s.", "r²SCAN relaxation, 2 runs (4 atoms): 6 s (600 k-points, 4 steps) and 12 s (3,456 k-points, 5 steps) on 4 vCPUs.", "r²SCAN single point with band energies (4 atoms, 800 k-points, bands at 278 k-points): 7 s on 4 vCPUs (Intel Xeon 6975P-C).", "Together these used 4.1 vCPU-minutes."]}}